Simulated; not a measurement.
{"property": "core-level binding energies and their shifts (XPS)", "surface": "amorphous Al₂O₃ with 7.2 OH per nm²", "species": "What this step leaves on the surface.", "step": "First ligand exchange, on amorphous Al₂O₃ with 7.2 OH per nm²: SiMe₃(NMe₂) binds at O–H and loses NMe₂ as HNMe₂", "equation": "O–H* + SiMe₃(NMe₂) → O–SiMe₃* + HNMe₂", "notation": "A star marks what is bound to the surface. Me is methyl and NMe₂ is dimethylamido.", "molecules": ["SiMe₃(NMe₂), (dimethylamino)trimethylsilane (DMATMS)", "HNMe₂, dimethylamine"], "structure_from": "r²SCAN+rVV10 in our DFT code relaxed it, after a search with a learned potential. In that functional the step's energy is -1.09 eV, where a negative one is downhill. That doesn't show that the step occurs, and the product may have lower forms.", "series": ["Core levels after a step on several surfaces: SiMe₃(NMe₂) binds at X–H and loses NMe₂ as HNMe₂, changing the surface"], "slab": "The slab was cut from a glass that the learned potential PET-MAD-S 1.6 quenched from the melt, and that r²SCAN+rVV10 relaxed to zero stress. Its lower part is held, and carries three split water molecules. That potential placed the water, and annealed the slab, and r²SCAN+rVV10 then chose among several forms. Here its cell has 36 Al, 61 O, 22 H, Si and 3 C in all, on 1.11 nm², which makes 0.90 of the added species per nm². This is one patch of 1.1 nm² of one glass, whose sites differ from each other and from other patches'. The clean face is metastable, as a rearranged form of a slab of 111 atoms lies about 1.0 eV lower in r²SCAN+rVV10.", "definition": "A binding energy is the energy that takes one electron out of that atom's core shell, with the other electrons relaxed and the nuclei held, as in the main line of an X-ray photoelectron spectrum (XPS). It counts from the clean face's vacuum level, with the substrate's own lines held where they are on the clean face, as spectra are aligned in practice. A measured spectrum counts from the sample's Fermi level, and so lies several eV lower, so it's the distances between the lines here, the substrate's included, that compare with one. A shift is this line less the other, so that a positive one is a higher binding energy. Its initial-state part is the change in the depth of the shell's Kohn–Sham level without a hole, and its final-state part is the rest, which is negative where the hole is better screened. Satellites, multiplets and vibrations are left out.", "method": "Plane-wave PAW DFT in VASP 6.6.1, in r²SCAN, HSE06 and PBEsol, all on that one structure, with a cutoff of 450 eV, real-space projectors, Gaussian smearing of 0.05 eV, the Γ point, and the Coulomb kernel cut off across the vacuum. The PAW files are Al_GW, O, H, Si_GW and C. Each energy is the difference of two self-consistent total energies, with and without the hole (ΔSCF). The hole is spherical and has no spin, and the rest of the core is frozen. The runs have no spin. The electron leaves the slab. Our own classical correction turns the thin slab, with a hole in every cell, into a thick solid with one hole. It treats the hole as a charge in a layered dielectric (after Komsa and Pasquarello, Phys. Rev. Lett. 110, 095505, 2013), whose permittivity is the slab's own answer to a field in r²SCAN. With a hole the bands' fillings are held, with few or no empty bands, so VASP's warnings of too few bands and of their order are expected. The energy is minimised until a step gains under 3 meV, or for at most 16 steps (twice, if those still gain over 30), in PBEsol from the ground state's orbitals, and then in each other functional from the last one's. That aims at the state which grows out of the ground state, though where the hole pulls an empty level down, electrons can drift into it. Charges are Bader's, from critic2, and count the hole's own. They're only a rough guide to a shift, since a hole makes its atom's basin swell, and the border between two atoms of one element moves easily. So a species' gain of Bader electrons overstates what the hole draws from the slab, most of all where its atom is bonded to the surface. A bond here is a distance within about 0.4 Å of the sum of two covalent radii. For H that is 0.3 Å, so a line's fragment may be named without an H that bridges to the surface.", "scale": "The calculation gives only differences, so each functional is made to match one measured line of each element, which no shift depends on: Si 2p3/2 at 107.1 eV in SiH4 gas (our estimate from the 107.3 eV that Ozaki et al., 2016 give for Si 2p, which we take for the doublet's centre); C 1s at 290.84 eV in CH4 gas (as given by Wang and Chong, 2025); O 1s at 539.9 eV in H2O gas (as given by Ozaki et al., 2016); Al 2p3/2 at 72.7 eV from the Fermi level in aluminium (as given by Preobrajenski et al., 2021), with HSE06 made to match r²SCAN on AlCl3 gas instead. ", "known_errors": "Our lab check was on OH, water and small molecules on oxides, half of them on TiO₂. r²SCAN missed 14 measured shifts between two lines of one element in one sample by 0.30 eV on average, or 11% of their mean size (HSE06 by 0.31 eV and PBEsol by 0.29 eV), and by 1.1 at most, and had the right sign in 14 of the 14 of 0.2 eV or more. It missed 4 distances between lines of unlike elements by 0.34 eV on average, or 0.16% (HSE06 by 0.26 eV and PBEsol by 0.53 eV), and by 0.5 at most. That met our own marks. It had no case like this one, with such a species on this sort of substrate, so these values' errors may be larger. The scale of Al is set in a metallic crystal, and carries over to other materials less well. On such scales r²SCAN's binding energies of gases were off from measurements by -0.1 to +0.1 eV for Sn, -1.2 to -0.3 eV for Ti, -1.1 to -0.3 eV for Cr, +0.3 to +0.4 eV for Fe and +0.2 to +0.9 eV for Co (at most 0.3%), and no other element was tested. A distance between such a line and another element's has that error too, and shifts between like compounds should be surer. On the molecules by which we chose the PAW files, r²SCAN's shifts differed on average from those of all-electron PySCF, whose whole core relaxes, by 0.18 eV for Si (7%; 6 molecules; 0.11 eV in the final-state part alone), 0.05 eV for C (1%; 10 molecules; 0.03 eV in the final-state part alone), 0.03 eV for O (2%; 8 molecules; 0.05 eV in the final-state part alone) and 0.15 eV for Al (6%; 6 molecules; 0.09 eV in the final-state part alone). In tests on a few insulators and semiconductors, a line moved by 0.03 eV on average and 0.16 at most with the holes twice as far apart, at the same coverage (21 holes, in PBEsol); by 0.03 eV on average and 0.10 at most with a thicker slab (9 holes, in PBEsol); by 0.01 eV on average and 0.08 at most with a finer k-mesh (15 holes, in PBEsol); by 0.03 eV on average and 0.13 at most with a cutoff of 600 eV and exact projectors (9 holes, in r²SCAN). Between our thin slabs of one compound, the distance of the substrate's own lines from each other varies by up to about 0.4 eV (0.7 in SrTiO₃). No shift of a surface species from a free molecule was checked against measurements, and such a one also has the error of the face's vacuum level. The lines are for this coverage, and include the field of the species in the other cells. In three PBEsol tests outside metals, a quarter of the coverage moved a line by 0.14 to 0.37 eV, or 14 to 27% of the species' change to the vacuum level. A line also depends on its structure: bonds 0.02 Å shorter moved one molecule's Hf 4f by 0.22 eV.", "substrate": {"about": "Its own lines are of a hole on one atom near the clean slab's middle, which is only 5 Å under its outermost atoms, moved by their initial-state shifts to the mean of that element's atoms there.", "binding_energy_eV": {"Al 2p3/2": {"r²SCAN": 79.2, "HSE06": 79.16, "PBEsol": 78.93}, "O 1s": {"r²SCAN": 536.03, "HSE06": 535.99, "PBEsol": 536.04}}, "standard_deviation_of_those_atoms'_levels_in_r²SCAN_eV": {"Al": 0.38, "O": 0.44}, "electronic_permittivity_in_the_slab's_middle_in_r²SCAN": 2.8, "change_of_the_vacuum_level_from_the_clean_face's_in_r²SCAN_eV": 0.04}, "lines": [{"line": "Si 2p3/2", "atom": "Si1", "which_is": "Si in C3H9Si, bonded to 3 C, and to O of the surface", "atoms_like_it_with_itself": 1, "bond_lengths_ang": {"C": [1.87, 1.88, 1.88], "surface O": [1.62]}, "height_over_the_clean_face's_outermost_heavy_atom_ang": 0.9, "binding_energy_eV": {"r²SCAN": 105.22, "HSE06": 105.24, "PBEsol": 105.15}, "shifts": [{"from": "free SiMe3(NMe2)'s Si bonded to N and 3 C", "eV": {"r²SCAN": -0.64, "HSE06": -0.64, "PBEsol": -0.71}, "initial-state_part_in_r²SCAN_eV": -0.09, "final-state_part_in_r²SCAN_eV": -0.55}], "in_r²SCAN": {"bader_charge_without_and_with_the_hole_e": [2.93, 2.26], "species'_gain_of_bader_electrons_with_the_hole": 0.21, "correction_for_the_hole's_images_already_included_eV": 3.17}}, {"line": "C 1s", "atom": "C2", "which_is": "C in C3H9Si, bonded to 3 H and Si", "atoms_like_it_with_itself": 3, "bond_lengths_ang": {"H": [1.09, 1.09, 1.09], "Si": [1.88]}, "height_over_the_clean_face's_outermost_heavy_atom_ang": 0.8, "binding_energy_eV": {"r²SCAN": 288.65, "HSE06": 288.69, "PBEsol": 288.64}, "shifts": [{"from": "free SiMe3(NMe2)'s C bonded to 3 H and Si", "eV": {"r²SCAN": -1.02, "HSE06": -1.01, "PBEsol": -1.1}, "initial-state_part_in_r²SCAN_eV": -0.25, "final-state_part_in_r²SCAN_eV": -0.77}], "in_r²SCAN": {"bader_charge_without_and_with_the_hole_e": [-0.61, -1.35], "species'_gain_of_bader_electrons_with_the_hole": 0.07, "correction_for_the_hole's_images_already_included_eV": 3.13}}, {"line": "O 1s", "atom": "O3", "which_is": "surface O bonded to Al, and to Si of the species", "atoms_like_it_with_itself": 1, "bond_lengths_ang": {"Al": [1.7], "species Si": [1.62]}, "height_over_the_clean_face's_outermost_heavy_atom_ang": -0.1, "binding_energy_eV": {"r²SCAN": 535.42, "HSE06": 535.36, "PBEsol": 535.44}, "shifts": [{"from": "the substrate's own line", "eV": {"r²SCAN": -0.61, "HSE06": -0.63, "PBEsol": -0.6}, "initial-state_part_in_r²SCAN_eV": -0.98, "final-state_part_in_r²SCAN_eV": 0.37}], "in_r²SCAN": {"bader_charge_without_and_with_the_hole_e": [-1.64, -0.9], "correction_for_the_hole's_images_already_included_eV": 3.04}}], "agreement_of_the_functionals": {"shifts_whose_sign_they_agree_on": 3, "shifts_whose_sign_they_disagree_on": 0, "their_mean_span": "0.07 eV, or 9% of the shifts' mean size"}, "clean_face's_top_atoms'_binding_energies_in_r²SCAN_eV": ["O bonded to H and 2 Al, 1.3 Å deep: 537.32", "O bonded to H and 2 Al, 2.4 Å deep: 537.54", "O bonded to H and Al, 0.0 Å deep: 536.31", "O bonded to H and Al, 0.5 Å deep: 537.19", "O bonded to H and 3 Al, 2.9 Å deep: 537.35", "O bonded to 3 Al, 2.8 Å deep: 535.97", "O bonded to 3 Al, 2.8 Å deep: 536.76", "O bonded to 2 Al, 2.5 Å deep: 535.84"], "structure": {"about": "In Å, with z along the outward normal. The atoms with lines are numbered, and the rest of the species and the slab's nearest atoms follow.", "cell_ang": [[10.363, 0.0, 0.0], [-0.074, 10.699, 0.0], [0.0, 0.0, 25.0]], "atoms": ["Si1 0.00 0.00 0.00", "C2 0.47 1.81 -0.16", "O3 -1.24 -0.36 -0.98", "H -0.42 2.44 -0.20", "H 1.09 2.14 0.68", "H 1.04 1.97 -1.08", "C -0.52 -0.35 1.76", "H 0.28 -0.13 2.47", "H -0.79 -1.40 1.89", "H -1.38 0.26 2.04", "C 1.48 -1.06 -0.44", "H 1.23 -2.13 -0.43", "H 2.31 -0.91 0.26", "H 1.85 -0.80 -1.44", "Al -2.23 -0.35 -2.36", "O 1.56 0.88 -3.44", "H 2.79 7.23 -2.33", "O -3.80 -1.29 -1.85", "Al 1.20 2.50 -3.91", "O -2.02 -1.94 -3.29", "O -2.77 1.27 -2.87", "H 0.18 0.39 -3.57", "O -0.76 0.05 -3.87", "Al 2.43 -0.27 -4.40", "O -0.52 2.65 -3.69", "O 1.92 5.75 -1.52", "O 4.01 -0.95 -3.72", "H 1.93 5.00 -0.92", "O 2.43 3.71 -3.34", "O -2.57 3.88 -2.27", "H -4.49 -1.05 -1.23", "O 2.81 7.13 -3.30", "O 1.25 -1.44 -4.90"]}, "run_times": ["the ground state of a slab in VASP, in PBEsol and then r²SCAN and then HSE06, with its answer to a field (123 atoms): 661 s on 16 vCPUs (AMD EPYC).", "a core hole of a slab in VASP, in PBEsol and then r²SCAN and then HSE06, 3 runs (123 atoms): 333 to 585 s each on 16 vCPUs (AMD EPYC)."]}